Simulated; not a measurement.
{"formula": "NbSi2", "space_group": "P6_222", "property": "relaxed structure and ground state", "method": {"name": "revPBE+D3", "program": "dft", "in_general": "The crystal is relaxed with density functional theory in a plane-wave PAW code, using revPBE+D3, with spin. That is revPBE, a GGA functional, with the D3(BJ) correction for dispersion forces. DFT starts from a learned potential's guess (PET-MAD or PET-OMat) where that lies near the starting structure, and from the starting structure too where the guess goes far. A few collinear magnetic orders are tried wherever a moment survives, and the relaxation keeps the starting symmetry unless such an order lowers it. All this is at 0 K, for perfectly ordered crystals, without zero-point energy, spin–orbit coupling or a Hubbard U."}, "values": {"volume_Å3_per_atom": 13.89, "density_g_per_cm3": 5.94, "formation_energy_eV_per_atom": -0.771, "band_gap_eV": 0.0, "magnetic_order": "none"}, "structure": {"cell": {"a": 4.71, "c": 6.507}, "sites": [["Nb", "3c", 0.5, 0, 0], ["Si", "6i", 0.1594, 0.3188, 0]], "relaxed_in": "revPBE+D3", "starting_structure": "a measured one from the Crystallography Open Database", "before_relaxation": {"space_group": "P6_222", "cell": {"a": 4.797, "c": 6.592}, "sites": [["Nb", "3c", 0.5, 0, 0], ["Si", "6i", 0.1593, 0.3186, 0]]}}, "measured": ["Measured at an unlisted temperature: a = 4.797 Å and c = 6.592 Å (Materials Research Society Symposia Proceedings 646 N4.3.1, 2001; COD 1532204). The relaxed volume is 4.8% smaller. In the measured cell, the relaxed fractional coordinates put every atom within 0.01 Å of its measured place."], "notes_on_the_results": {"notes": ["Relaxed NbSi₂: space group P6_222, 9 atoms in the primitive cell, 13.89 Å³ per atom, 5.94 g/cm³", "Neighbours: Nb has 10 Si (4 at 2.58, 4 at 2.69 and 2 at 2.78 Å) and 4 Nb at 3.20 Å. Si has 5 Si (2 at 2.53, 1 at 2.60 and 2 at 2.78 Å) and 5 Nb (2 at 2.58, 2 at 2.69 and 1 at 2.78 Å).", "Formation energy: −0.771 eV per atom, from bcc Nb (space group Im-3m) and Si (space group Fd-3m).", "Magnetism: no moments. No lower state came from starting with parallel spins.", "Band gap (revPBE+D3): none, so it is a metal. The density of states at the Fermi level, averaged over about 0.1 eV, is 0.37 per eV per atom."]}, "run_times": {"this_calculation": ["revPBE+D3 single point, 5 runs (9 atoms): from 6 s (384 k-points, spin-polarised, light settings) to 9 s (968 k-points) on 4 vCPUs, summing to 34 s.", "revPBE+D3 relaxation (9 atoms, 384 k-points, 6 steps): 7 s on 4 vCPUs (AMD EPYC).", "revPBE+D3 relaxation (9 atoms, 968 k-points, 4 steps): 5 s on 16 vCPUs (AMD EPYC).", "revPBE+D3 single point with band energies (9 atoms, 486 k-points, bands at 152 k-points): 22 s on 4 vCPUs (AMD EPYC).", "s-dftd3, D3 dispersion energies at several volumes (9 atoms): 1 s on 4 vCPUs (AMD EPYC).", "Together these used 5.6 vCPU-minutes."]}}